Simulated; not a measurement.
{"film": "amorphous In–Ga oxide (In:Ga = 2:1)", "defect": "one added H", "series": "Added H atoms in amorphous In–Ga oxide (In:Ga = 2:1), from site to site", "method": "Plane-wave PAW DFT in our DFT code, at the one k-point (¼, ¼, ¼) and at the film's own fixed lattice. r²SCAN found the structures, with the middle of a smooth cutoff at 330 eV in the searches and then at 540 eV. HSE06, DD-PBE0 and HISS are single points at those structures, at 510 eV. DD-PBE0 has 1/ε∞ = 0.259 of exact exchange, by the film's calculated ε∞, and HISS is a double range-separated hybrid. An even number of electrons was relaxed without spin, and then tested for a lower magnetic state in r²SCAN, but in the hybrids only at saddles with a narrow gap. \"HSE06, relaxed\" is no single point, but has each structure converged again in HSE06. At each charge DFT relaxed starting structures about the site, and for a full shell that stayed there a learned potential proposed more. The lowest form at the site was taken, which needn't be the lowest in the cell. Where hops were searched, it then settled, step by step, into any lower minimum that it reaches with its electrons kept, either over less than 0.2 eV or, if that minimum is no hop away, by a way no higher than its lowest hop. Values are for the settled form unless they say otherwise. H was searched throughout one sphere, of radius 3.5 Å about an O, so its forms lie at different places. At +1 it's a hydroxyl. At −1 it was searched as H⁻ on metal, and separately as a hydroxyl beside two electrons that metals trap within 4.2 Å of the H, and a level takes the lower of those in each method unless it says otherwise. That second search mostly began by drawing two metals together as the O between them made way. It had no learned potential, hops or settling, so how fast its form arises is unknown, and charge 0 wasn't started from it. A hop moves an O or H by over 1.5 Å to another site, or changes what an H is bonded to. It keeps any trapped electrons at every minimum and saddle on its way, and in r²SCAN has a barrier back of at least 0.15 eV. Its barrier is r²SCAN's highest saddle over the start, with no zero-point energy or correction for images. Where it has several, those within 0.1 eV of that one were tested too, and some lower ones, as where its prefactor is large. Its rate adds the waiting time over any of them that lengthens the wait by a quarter or more in some method. An untested one may still be the slowest. A rate is along that one way, and counts no time in any minimum but the start. A hop's end may fall further. A single hop may be undone, so these aren't the activation energies of diffusion. Climbing-image nudged elastic bands (NEBs) ran towards the likeliest neighbouring minima. A saddle was sought at each hump, and any that converged was relaxed down both sides, until saddles, or NEBs with no hump, joined the two ends, or a few rounds had run. The lowest hops found are given, with each sort of end in turn. Rates are from harmonic transition-state theory with quantum modes and no thermal expansion, times Skodje and Truhlar's tunnelling factor for a parabolic barrier. A prefactor is one saddle's rate divided by exp(−barrier/kT), so it includes the zero-point energy, which the barrier leaves out. Every method's rate has r²SCAN's prefactor, in which any other mode within 15 cm⁻¹ of zero counts as 15. The modes are the whole cell's, at the lower cutoff. Structures and charges are r²SCAN's. In, Ga and Zn count as bonded to O within 2.65, 2.35 and 2.5 Å, and to H within 2.45, 2.2 and 2.25. A bond to O is broken or made if it passes that by 0.15 Å on both sides. Coordinates are in Å from the O, the vacant site, the H or the middle of two H.", "film's_making": "The film is modelled by 8 cubic, periodic and stoichiometric cells of 180 atoms, with no surface and no hydrogen of their own. A learned potential cooled each from a melt, at 10 K/ps from 1,900 to 700 K, at no pressure. r²SCAN relaxed the cells to zero pressure, though a cube keeps a shear stress of about 1 GPa, and aged them: it put a vacancy (neutral, and +2) or a proton at each O, or a hydride beside each metal atom, relaxed, undid that and relaxed again, and kept any form that was over 0.04 eV lower with no O–O or metal–metal bond. A wider search can still find lower ones. A sputtered or ALD film isn't made so, and its structure may differ.", "known_errors": "At 34 sites r²SCAN's search was repeated with twice the effort and another seed. Of their 50 lowest barriers, 37 stayed within 0.05 eV. The rest moved by a median of 24%, and three several-fold, mostly as the defect began in another form. At the full cutoff and with opposite finite differences, 12 hops' r²SCAN prefactors moved by 0.08 of a decade (root mean square; 20%), but the harmonic approximation itself wasn't tested. Converged again in cells eight times as large, in r²SCAN at the lower cutoff, 61 barriers moved by 0.10 eV (root mean square; 12% of their mean), and most where the defect rearranges the film widely. Nine more had saddles whose filled level lay over r²SCAN's conduction edge or within 0.3 eV of it, and at least four of those ionised. Even with their electrons kept at the defect, the nine fell by 25% on average (17% in HSE06 at those structures), and two by over 75%. At the same structures, 31 r²SCAN barriers differed in VASP by 0.05 eV (root mean square; 6%). Against the RPA at the same structures, 36 barriers of defects with H were on average 12% lower in r²SCAN, and 7 to 8% in HSE06 and DD-PBE0, while HISS's scattered by 12%. For 24 of bare vacancies, the root mean square difference was 5% in HSE06 and DD-PBE0, 10% in r²SCAN and 14% in HISS. ", "lab_check": "We found no measurement of single hops in a film, or of H⁻'s, so only H⁺'s long-range diffusion was tested. For H⁺ in crystalline In₂O₃, HSE06's diffusivity at 450 °C was 6 times the measured one, within our bar of 30 times, but its activation energy was 44% (0.21 eV) too high, which misses our bar of 25%. In amorphous InGaZnO₄, HSE06's diffusivity (a geometric mean of eight cells) was off from four measured ones by a factor of 12 (from the logarithms' root mean square), within the bar of 30, being about 12 times too low at 100 °C and 19 times too high at 400. Its activation energy was 54% (0.44 eV) over the slope through those four, which misses the bar of 25%, and the other methods' were 46 to 68% over. The search was widened after the first comparison, in which HSE06 had a factor of 14 and 61%. The four are from one study, by way of a later paper's figure, of films rich in H whose ratio we took to be 1:1:1, and don't lie on one line: deuterium's slope up to 200 °C is 0.89 eV, and H's from 300 °C is 1.29. In crystalline ZnO, where we set no bar as measured slopes disagree, HSE06's diffusivity at 300 °C was about 85 times two measured ones, which traps may lower. Models of films' anneals and transistors' drift that were built on like calculations have missed their tests against measurements.", "cell": {"atoms": "In48 Ga24 O108", "side_Å": 13.21, "film's_density_g/cm³": 6.44}, "site": "cell 7, site 137, an O that was chosen at random, apart from its cell's others", "charges": [{"charge": "+1", "start": {"hydrogen_is": "a hydroxyl", "hydrogen": [{"nearest_O_Å": 0.982, "next_O_Å": 1.83, "between_those_O_Å": 2.77, "nearest_O's_metals": "In at 2.10 Å (6 O), In at 2.12 Å (6 O)", "Bader_charge_e": 0.6}]}, "search": "35 relaxations at neighbouring places, 40 NEBs and 49 saddles", "hops": [{"hop": "the proton moves to another O", "saddles_on_the_way": 2, "H_moves_Å": [3.53], "film's_change": {"furthest_move": "Ga by 0.81 Å", "move_over_0.5_Å": "1 Ga", "bonds_broken": "1 Ga–O", "bonds_made": "1 Ga–O"}, "saddle": {"its_unstable_mode_moves_most": "H", "hydrogen": [{"nearest_O_Å": 1.178, "next_O_Å": 1.26, "between_those_O_Å": 2.39, "nearest_O's_metals": "Ga at 1.96 Å (4 O), In at 2.13 Å (6 O), In at 2.17 Å (5 O)", "Bader_charge_e": 0.62}], "atoms_within_3.5_Å_of_the_moving_H_xyz": "H 0.00 0.00 0.00; O 0.45 -0.48 -0.98; O -0.71 0.75 0.72; In -1.47 0.16 -1.78; Ga 1.62 1.03 -1.39; O 1.28 -1.38 1.44; O 1.86 1.83 0.23; O 0.07 1.98 -1.74; In 0.95 -2.46 -0.39; Ga -1.89 0.08 1.89; O -2.58 -0.93 -0.39; In -0.23 2.74 0.30; In 2.46 0.34 1.62; O -1.87 -1.70 2.31", "imaginary_wavenumber_cm⁻¹": 670}, "end": {"hydrogen_is": "a hydroxyl", "hydrogen": [{"nearest_O_Å": 1.021, "next_O_Å": 1.57, "between_those_O_Å": 2.58, "nearest_O's_metals": "Ga at 1.83 Å (4 O), In at 2.16 Å (6 O), In at 2.63 Å (6 O)", "Bader_charge_e": 0.63}]}, "end_over_the_start_eV": {"r²SCAN": 0.23, "HSE06": 0.21, "DD-PBE0": 0.21, "HISS": 0.17, "HSE06, relaxed": 0.22}, "barrier_eV": {"r²SCAN": 0.65, "HSE06": 0.65, "DD-PBE0": 0.66, "HISS": 0.68, "HSE06, relaxed": 0.67}, "barrier's_range_across_methods": {"eV": 0.03, "percent_of_their_mean": 4}, "zero-point_change_eV": -0.11, "rates": {"100 °C": {"prefactor_THz": 32.0, "log10_of_the_rate_per_second": {"r²SCAN": 4.7, "HSE06": 4.7, "DD-PBE0": 4.6, "HISS": 4.4, "HSE06, relaxed": 4.4}, "range_in_decades": 0.3, "H's_rate_over_D's": 3.9}, "250 °C": {"prefactor_THz": 11.0, "log10_of_the_rate_per_second": {"r²SCAN": 6.7, "HSE06": 6.8, "DD-PBE0": 6.7, "HISS": 6.5, "HSE06, relaxed": 6.5}, "range_in_decades": 0.2, "H's_rate_over_D's": 2.7}, "400 °C": {"prefactor_THz": 6.2, "log10_of_the_rate_per_second": {"r²SCAN": 7.9, "HSE06": 7.9, "DD-PBE0": 7.9, "HISS": 7.7, "HSE06, relaxed": 7.7}, "range_in_decades": 0.2, "H's_rate_over_D's": 2.2}}}, {"hop": "the proton moves to another O", "saddles_on_the_way": 2, "H_moves_Å": [3.49], "film's_change": {"furthest_move": "Ga by 0.80 Å", "move_over_0.5_Å": "1 Ga", "bonds_broken": "1 Ga–O", "bonds_made": "1 Ga–O"}, "saddle": {"its_unstable_mode_moves_most": "H", "hydrogen": [{"nearest_O_Å": 1.185, "next_O_Å": 1.25, "between_those_O_Å": 2.38, "nearest_O's_metals": "Ga at 1.96 Å (4 O), In at 2.13 Å (6 O), In at 2.16 Å (6 O)", "Bader_charge_e": 0.62}], "atoms_within_3.5_Å_of_the_moving_H_xyz": "H 0.00 0.00 0.00; O -0.04 0.03 -1.18; O 0.35 -0.41 1.13; In 0.28 -2.03 -0.79; O -1.82 1.54 0.26; Ga 1.05 1.62 -1.56; In 1.91 1.02 1.45; O 1.19 2.42 0.06; In -1.97 0.76 -1.81; O 2.30 -1.46 -0.76; In -0.46 -1.72 2.47; Ga -2.49 0.69 1.68; O -1.14 -2.89 0.52; O -0.47 2.57 -1.96; O -3.20 -0.54 -0.74; O -2.49 -1.10 2.08; In -0.87 3.35 0.08", "imaginary_wavenumber_cm⁻¹": 756}, "end": {"hydrogen_is": "a hydroxyl", "hydrogen": [{"nearest_O_Å": 1.016, "next_O_Å": 1.6, "between_those_O_Å": 2.61, "nearest_O's_metals": "In at 2.10 Å (5 O), In at 2.22 Å (5 O), In at 2.37 Å (6 O)", "Bader_charge_e": 0.62}]}, "end_over_the_start_eV": {"r²SCAN": 0.21, "HSE06": 0.22, "DD-PBE0": 0.22, "HISS": 0.24, "HSE06, relaxed": 0.25}, "barrier_eV": {"r²SCAN": 0.68, "HSE06": 0.71, "DD-PBE0": 0.72, "HISS": 0.79, "HSE06, relaxed": 0.73}, "barrier's_range_across_methods": {"eV": 0.11, "percent_of_their_mean": 15}, "zero-point_change_eV": -0.13, "rates": {"100 °C": {"prefactor_THz": 69.0, "log10_of_the_rate_per_second": {"r²SCAN": 4.7, "HSE06": 4.3, "DD-PBE0": 4.1, "HISS": 3.2, "HSE06, relaxed": 3.9}, "range_in_decades": 1.5, "H's_rate_over_D's": 4.3}, "250 °C": {"prefactor_THz": 20.0, "log10_of_the_rate_per_second": {"r²SCAN": 6.8, "HSE06": 6.5, "DD-PBE0": 6.4, "HISS": 5.7, "HSE06, relaxed": 6.2}, "range_in_decades": 1.1, "H's_rate_over_D's": 2.8}, "400 °C": {"prefactor_THz": 11.0, "log10_of_the_rate_per_second": {"r²SCAN": 8.0, "HSE06": 7.7, "DD-PBE0": 7.7, "HISS": 7.1, "HSE06, relaxed": 7.5}, "range_in_decades": 0.8, "H's_rate_over_D's": 2.3}}}, {"hop": "the proton moves to another O", "saddles_on_the_way": 2, "H_moves_Å": [3.46], "film's_change": {"furthest_move": "Ga by 0.50 Å", "bonds_made": "1 Ga–O"}, "saddle": {"its_unstable_mode_moves_most": "H", "hydrogen": [{"nearest_O_Å": 1.069, "next_O_Å": 1.49, "between_those_O_Å": 2.49, "nearest_O's_metals": "Ga at 1.87 Å (4 O), In at 2.11 Å (5 O), In at 2.47 Å (6 O)", "Bader_charge_e": 0.62}], "atoms_within_3.5_Å_of_the_moving_H_xyz": "H 0.00 0.00 0.00; O 0.53 0.85 0.38; O -0.34 -0.99 -1.06; Ga 0.93 1.20 -1.42; O -2.21 0.48 0.63; In 1.52 -0.25 1.87; O 0.17 -1.80 1.64; O -0.81 1.74 -1.56; In -2.25 -0.36 -1.43; In -1.43 2.35 0.43; In -0.12 -2.84 -0.21; O 2.04 -2.40 -0.34; O 1.83 0.15 -2.59", "imaginary_wavenumber_cm⁻¹": 125}, "end": {"hydrogen_is": "a hydroxyl", "hydrogen": [{"nearest_O_Å": 0.999, "next_O_Å": 1.7, "between_those_O_Å": 2.6, "nearest_O's_metals": "Ga at 1.90 Å (5 O), In at 2.13 Å (5 O), In at 2.51 Å (6 O)", "Bader_charge_e": 0.61}]}, "end_over_the_start_eV": {"r²SCAN": 0.76, "HSE06": 0.74, "DD-PBE0": 0.75, "HISS": 0.77}, "barrier_eV": {"r²SCAN": 0.99, "HSE06": 0.98, "DD-PBE0": 0.99, "HISS": 1.04, "HSE06, relaxed": 0.99}, "barrier's_range_across_methods": {"eV": 0.06, "percent_of_their_mean": 6}, "zero-point_change_eV": -0.06, "rates": {"100 °C": {"prefactor_THz": 21.0, "log10_of_the_rate_per_second": {"r²SCAN": -0.1, "HSE06": 0.1, "DD-PBE0": 0.0, "HISS": -0.7, "HSE06, relaxed": -0.1}, "range_in_decades": 0.8, "H's_rate_over_D's": 1.8}, "250 °C": {"prefactor_THz": 13.0, "log10_of_the_rate_per_second": {"r²SCAN": 3.6, "HSE06": 3.7, "DD-PBE0": 3.6, "HISS": 3.1, "HSE06, relaxed": 3.6}, "range_in_decades": 0.5, "H's_rate_over_D's": 1.5}, "400 °C": {"prefactor_THz": 9.7, "log10_of_the_rate_per_second": {"r²SCAN": 5.6, "HSE06": 5.6, "DD-PBE0": 5.6, "HISS": 5.2, "HSE06, relaxed": 5.6}, "range_in_decades": 0.4, "H's_rate_over_D's": 1.4}}, "notes": ["At the end, relaxing in HSE06 led to another structure, with a move of 1.0 Å, so that has no value."]}]}, {"charge": "−1", "start": {"hydrogen_is": "H on metal", "hydrogen": [{"nearest_O_Å": 2.49, "its_metals": "In at 1.75 Å (6 O)", "Bader_charge_e": -0.36}]}, "search": "22 relaxations at neighbouring places, 26 NEBs and 22 saddles", "ionising": "It can give electrons to the conduction band, as it becomes a hydroxyl. In r²SCAN the lowest such way found has its top 0.51 eV over the start. That is only an upper bound, and has no rate, since the band lies well over its true edge at this k-point. That way is lower than any hop that was found at this charge, so in r²SCAN it would probably ionise first.", "hops": [{"hop": "H moves among the metals", "saddles_on_the_way": 1, "H_moves_Å": [3.03], "film's_change": {"furthest_move": "O by 1.48 Å", "move_over_0.5_Å": "9 O, 1 Ga and 1 In", "bonds_broken": "5 In–O and 3 Ga–O", "bonds_made": "2 In–O and 2 Ga–O"}, "saddle": {"its_unstable_mode_moves_most": "H", "hydrogen": [{"nearest_O_Å": 2.58, "its_metals": "In at 1.84 Å (4 O)", "Bader_charge_e": -0.42}], "atoms_within_3.5_Å_of_the_moving_H_xyz": "H 0.00 0.00 0.00; In -0.70 -0.49 1.63; O -2.33 0.71 0.86; O 1.11 0.40 2.36; O -1.80 -1.23 -1.53; O 2.53 1.09 -0.24; O -1.14 -2.48 1.02; In 1.50 1.73 -1.85; O 2.28 -1.76 0.65; Ga -2.85 0.09 -0.81; In -1.15 2.56 0.98; Ga -0.57 -0.83 -2.82; O -0.05 2.92 -0.78; O -0.08 0.98 -2.91", "imaginary_wavenumber_cm⁻¹": 71}, "end": {"hydrogen_is": "H on metal", "hydrogen": [{"nearest_O_Å": 2.543, "its_metals": "In at 1.83 Å (5 O), In at 1.97 Å (4 O)", "Bader_charge_e": -0.42}]}, "end_over_the_start_eV": {"r²SCAN": -0.21, "HSE06": -0.39, "DD-PBE0": -0.41, "HISS": -0.68, "HSE06, relaxed": -0.36}, "barrier_eV": {"r²SCAN": 0.7, "HSE06": 0.68, "DD-PBE0": 0.68, "HISS": 0.7}, "barrier's_range_across_methods": {"eV": 0.02, "percent_of_their_mean": 4}, "zero-point_change_eV": -0.02, "rates": {"100 °C": {"prefactor_THz": 17.0, "log10_of_the_rate_per_second": {"r²SCAN": 3.8, "HSE06": 4.0, "DD-PBE0": 4.0, "HISS": 3.7}, "range_in_decades": 0.3, "H's_rate_over_D's": 1.2}, "250 °C": {"prefactor_THz": 15.0, "log10_of_the_rate_per_second": {"r²SCAN": 6.5, "HSE06": 6.6, "DD-PBE0": 6.6, "HISS": 6.4}, "range_in_decades": 0.2, "H's_rate_over_D's": 1.2}, "400 °C": {"prefactor_THz": 14.0, "log10_of_the_rate_per_second": {"r²SCAN": 7.9, "HSE06": 8.1, "DD-PBE0": 8.1, "HISS": 7.9}, "range_in_decades": 0.2, "H's_rate_over_D's": 1.1}}, "notes": ["At the saddle, relaxing in HSE06 led to another structure, with a move of 0.5 Å, so that has no value."]}, {"hop": "from H on metal to a hydroxyl", "saddles_on_the_way": 1, "H_moves_Å": [2.38], "film's_change": {"furthest_move": "O by 0.80 Å", "move_over_0.5_Å": "1 O", "bonds_broken": "2 In–O"}, "saddle": {"its_unstable_mode_moves_most": "H", "hydrogen": [{"nearest_O_Å": 1.45, "next_O_Å": 2.49, "between_those_O_Å": 2.9, "nearest_O's_metals": "Ga at 1.89 Å (5 O), In at 2.07 Å (5 O), In at 2.59 Å (6 O)", "its_metals": "In at 1.79 Å (4 O), In at 2.27 Å (6 O), In at 2.28 Å (5 O)", "Bader_charge_e": -0.06}], "atoms_within_3.5_Å_of_the_moving_H_xyz": "H 0.00 0.00 0.00; O -1.22 0.24 0.75; In 1.65 -0.69 0.09; In -1.36 -0.93 -1.56; In 0.06 1.62 1.61; O -0.99 1.08 -2.02; Ga -1.31 -1.41 1.66; O 1.77 0.15 2.25; O 0.44 -2.07 -1.94; O 0.49 -2.21 1.78; O -1.79 -2.29 -0.04; O -0.67 2.99 0.17; Ga -1.85 2.43 -1.10; O 3.29 0.82 0.05", "imaginary_wavenumber_cm⁻¹": 852}, "end": {"hydrogen_is": "a hydroxyl", "hydrogen": [{"nearest_O_Å": 0.968, "next_O_Å": 2.08, "between_those_O_Å": 2.94, "nearest_O's_metals": "Ga at 1.94 Å (5 O), In at 2.11 Å (5 O)", "Bader_charge_e": 0.52}], "trapped_electrons": {"of_the_highest_filled_level": "In with 4 O has 28% (and gains 0.83 e)"}}, "end_over_the_start_eV": {"r²SCAN": 0.26, "HSE06": 0.18, "DD-PBE0": 0.21, "HISS": 0.39, "HSE06, relaxed": 0.18}, "barrier_eV": {"r²SCAN": 0.87, "HSE06": 0.86, "DD-PBE0": 0.88, "HISS": 0.99, "HSE06, relaxed": 0.87}, "barrier's_range_across_methods": {"eV": 0.12, "percent_of_their_mean": 14}, "zero-point_change_eV": -0.04, "rates": {"100 °C": {"prefactor_THz": 72.0, "log10_of_the_rate_per_second": {"HSE06": 2.2, "DD-PBE0": 1.9, "HISS": 0.5, "HSE06, relaxed": 2.1}, "range_in_decades": 1.7, "H's_rate_over_D's": 2.1}, "250 °C": {"prefactor_THz": 47.0, "log10_of_the_rate_per_second": {"HSE06": 5.4, "DD-PBE0": 5.2, "HISS": 4.2, "HSE06, relaxed": 5.3}, "range_in_decades": 1.2, "H's_rate_over_D's": 1.7}, "400 °C": {"prefactor_THz": 39.0, "log10_of_the_rate_per_second": {"HSE06": 7.1, "DD-PBE0": 7.0, "HISS": 6.2, "HSE06, relaxed": 7.0}, "range_in_decades": 0.9, "H's_rate_over_D's": 1.6}}, "notes": ["At the saddle, in r²SCAN, the highest filled level lies over the conduction edge or within 0.3 eV of it, so in a larger cell the band may take its electrons.", "At the end, in r²SCAN and HSE06, the highest filled level lies over the conduction edge or within 0.3 eV of it, so in a larger cell the band may take its electrons."]}]}], "note_on_the_runs": "A run of rough relaxations has up to four, with the time of all and the steps of the longest.", "run_times": ["rough r²SCAN relaxations of a search, in our DFT code, 17 runs (181 atoms): 78 to 775 s each on 8 vCPUs (AMD EPYC, Intel Xeon).", "rough r²SCAN bands, with their saddles and descents, in our DFT code, 66 runs (181 atoms): 142 to 3,883 s each on 8 vCPUs (AMD EPYC, Intel Xeon).", "r²SCAN saddle search and single point, in our DFT code, 6 runs (181 atoms): 244 to 1,000 s each on 8 vCPUs (AMD EPYC, Intel Xeon).", "single points in HSE06, DD-PBE0, HISS, with the search for lower states, in our DFT code, 9 runs (181 atoms): 796 to 2,054 s each on 16 vCPUs (AMD EPYC, Intel Xeon).", "HSE06 saddle search and single point, in our DFT code, 4 runs (181 atoms): 888 to 1,664 s each on 16 vCPUs (AMD EPYC, Intel Xeon).", "r²SCAN relaxation and single point, in our DFT code, 5 runs (181 atoms): 209 to 713 s each on 8 vCPUs (AMD EPYC, Intel Xeon).", "HSE06 relaxation and single point, in our DFT code, 4 runs (181 atoms): 494 to 1,142 s each on 16 vCPUs (AMD EPYC, Intel Xeon).", "the whole cell's rough r²SCAN force constants, by finite differences, in our DFT code, 7 runs (181 atoms): 13,595 to 28,638 s each on 4 vCPUs (AMD EPYC, Intel Xeon).", "HSE06 relaxation and single point, in our DFT code (181 atoms): 27 s on one H100.", "single points in HSE06, DD-PBE0, HISS, with the search for lower states, in our DFT code (181 atoms): 107 s on one H100.", "HSE06 saddle search and single point, in our DFT code (181 atoms): 32 s on one H100."]}